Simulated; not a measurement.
{"formula": "BeGeAs2", "space_group": "I-42d", "property": "surface energy and band edges", "of": {"face": "(1 0 1)", "termination": "half a plane of As, with Be at 0.60 Å beneath it as cut"}, "method": {"name": "r²SCAN on a slab, with HSE06 for the band edges that are marked so", "program": "dft", "known_error": "In our tests on ten faces, ionisation energies were on average 0.4 eV off in HSE06 and 0.8 in r²SCAN, and up to 1.1 and 1.7 too low (MgO), and seven faces' affinities 0.3 and 0.4 eV off on average, and up to 0.9 and 1.2; the surface energy is untested."}, "notes": ["The band edges are the crystal's own, and leave out the face's states in the gap.", "The cut leaves half of one plane on each side, and a face that ends in a whole plane can have very different values.", "The cut breaks 9.2 Be–As (2.26 Å) and 3.1 Ge–As (2.43 Å) bonds per nm², for the two new faces together.", "The slab is bare and stoichiometric. A learned potential (PET-OMat) chose its cut and starting positions, from which r²SCAN relaxed it, with its middle held. A reconstruction may have been missed."], "caution": "Some of these results are doubtful; see the notes after them.", "structure": {"cell": {"a": 5.4, "c": 10.849}, "sites": [["Be", "4a", 0, 0, 0], ["Ge", "4b", 0, 0, 0.5], ["As", "8d", 0.2217, 0.25, 0.125]], "relaxed_in": "r²SCAN", "starting_structure": "a calculated one from the Materials Project", "slab": {"atoms": 80, "thickness_A": 24.2, "surface_cell": {"a": 5.4, "b": 12.12, "gamma": 90.0}}}, "values": {"surface_energy_J_per_m2": 1.08, "ionisation_energy_eV": 4.71, "electron_affinity_eV": 3.79, "ionisation_energy_hse06_eV": 4.87, "electron_affinity_hse06_eV": 3.57, "gap_at_face_eV": 0.58, "empty_surface_states_below_conduction_bottom_eV": 0.34, "tensile_surface_stress_averaged_over_directions_N_per_m": 2.7, "outer_atoms_move_out_from_slab_middle_A": {"As": -0.13}}, "ground_state": {"method": "r²SCAN", "program": "dft", "energy_above_hull_meV_per_atom": 0, "magnetic_order": "none"}, "notes_on_the_results": {"notes": ["Relaxing forms new Be–Ge bonds of 2.45 Å.", "It moves Be atoms by up to 1.2 Å, so the values are of a face that has rearranged, and may no longer end as it was cut.", "Another cut of this face gives 1.17 J/m², as the mean of its two sides.", "Another cut of this face gives 1.07 J/m², as the mean of its two sides.", "Another cut of this face gives 1.16 J/m², as the mean of its two sides.", "The remaining notes are on the crystal's structure and ground state.", "At its size, the gap in r²SCAN is typically 20 to 40% too narrow, by our tests, and can be under half the real one."]}, "run_times": {"this_property": ["The learned potential PET-OMat, first guess at the structure, which DFT may not use (8 atoms): 13 s on 4 vCPUs (AMD EPYC).", "The learned potential PET-OMat, screening and relaxations of candidate slabs, 3 runs (at most 128 atoms): from 57 s (1 face) to 4.8 min (13 faces) on 16 vCPUs (AMD EPYC), summing to 6.9 min.", "r²SCAN relaxation in a fixed cell, 14 runs (cell with vacuum): from 27 s (24 atoms, 16 k-points, 6 steps) to 6.1 min (80 atoms, 21 k-points, 6 steps) on 16 vCPUs (AMD EPYC), summing to 24 min.", "r²SCAN single point, 29 runs: from 14 s (16 atoms, 126 k-points) to 5.3 min (80 atoms, 50 k-points, cell with vacuum) on 16 vCPUs (AMD EPYC), summing to 42 min.", "r²SCAN single point, 7 runs: from 15 s (8 atoms, 225 k-points) to 1.7 min (8 atoms, 1,260 k-points) on 4 vCPUs (AMD EPYC), summing to 5.1 min.", "r²SCAN single point with band energies, 4 runs (cell with vacuum): from 71 s (40 atoms, 25 k-points, bands at 20 k-points) to 3.3 min (80 atoms, 18 k-points, bands at 18 k-points) on 16 vCPUs (AMD EPYC), summing to 9.7 min.", "r²SCAN single point with band energies, 2 runs (8 atoms, bands at 1 k-point): 8 s (5×5×5 k-mesh) and 9 s (147 k-points) on 4 vCPUs (AMD EPYC).", "HSE06 single point with band energies (8 atoms, 5×5×5 k-mesh, bands at 4 k-points): 38 s on 16 vCPUs (AMD EPYC).", "HSE06 single point, 5 runs (cell with vacuum): from 6.4 min (24 atoms, 9 k-points) to 1.7 h (48 atoms, 6 k-points) on 16 vCPUs (AMD EPYC), summing to 2.8 h.", "HSE06 single point, unfinished (48 atoms, 8 k-points, cell with vacuum): 5.0 h on 16 vCPUs (AMD EPYC).", "Together these used 148 vCPU-hours.", "These runs were for 7 cuts of its faces together."]}}